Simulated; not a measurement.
{"formula": "Mg2Ag4Sn", "space_group": "Immm", "property": "optical response and colour of a metal", "method": {"name": "r²SCAN", "program": "dft", "known_error": "In our tests on 21 metals, its reflectance near 633 nm missed the measured one by 4 percentage points in the median, but by 19 to 28 in copper, TiN and AuAl₂, and in an earlier test by 38 in VN."}, "notes": ["The spectrum is that of independent particles, without local fields or spin–orbit coupling. The free electrons' damping isn't calculated, but taken as 0.1 eV. The transitions between bands are smeared by 0.1 eV, and their lifetimes, which would smooth peaks and dips, are left out.", "A reflectance is a flat surface's at normal incidence, and the colour is that of its mirror reflection in daylight. They and ε are means over polarisations. The film is free-standing and has that mean ε, and the sunlight is AM1.5G. The sphere is far smaller than the wavelength, and a value for a range is a mean over photon energy.", "r²SCAN puts the filled d bands of Ag too high, so any transitions from them begin too low, in a true metal by some tenths of an eV.", "The lowest plasmon is taken as the first energy at which ε₁ rises through zero with an ε₂ under 2, or under 5 if that zero is sharp. The strongest peak of energy loss can lie far higher. Over 8 eV ε₁ often grazes zero, so the plasmon can be many eV wide, and another zero could have counted. Its energy hasn't been tested against measurement."], "values": {"unscreened_plasma_energy_of_free_electrons_eV": 6.4, "least_unscreened_plasma_energy_over_polarisations_eV": 5.87, "polarisation_of_plasmon_and_onset": "along a", "lowest_plasmon_eV": 8.36, "interband_onset_eV": null, "reflectance_percent": {"450 nm": 68, "550 nm": 68, "633 nm": 68, "650 nm": 69}, "permittivity_at_633_nm": {"ε1": -12, "ε2": 15}, "interband_ε2": {"0.5 eV": 85, "0.75 eV": 63, "1 eV": 32, "1.25 eV": 24, "1.5 eV": 17, "2 eV": 15, "3 eV": 7.7, "5 eV": 3.1}, "plasmonic_quality_−ε1/ε2_at_633_nm": 0.79, "colour_CIELAB": {"L*": 86, "a*": 0, "b*": 0, "C*": 0}, "sunlight_absorbed_by_an_opaque_piece_percent": 25, "daylight_through_a_10_nm_film_percent": 27, "width_of_hyperbolic_range_eV": 0.0, "absorption_of_a_small_sphere_in_water_um2_per_um3": {"400 to 700 nm": 17, "700 to 1350 nm": 3.4}, "mean_interband_ε2_from_800_to_2500_nm": 41}, "structure": {"cell": {"a": 3.341, "b": 4.613, "c": 17.957}, "sites": [["Mg", "4i", 0, 0, 0.392], ["Ag", "4i", 0, 0, 0.1346], ["Ag", "4j", 0.5, 0, 0.2645], ["Sn", "2b", 0, 0.5, 0.5]], "relaxed_in": "r²SCAN", "starting_structure": "a calculated one from the Alexandria database"}, "ground_state": {"method": "r²SCAN", "program": "dft", "energy_above_hull_meV_per_atom": 73, "magnetic_order": "none"}, "notes_on_the_results": {"notes": ["The free electrons' plasma energy is 6.40 eV (6.7 along a, 6.6 along b and 5.9 along c). The plasmon is given for light polarised along a, where the crystal conducts best. With the transitions between bands, the lowest plasmon lies at 8.36 eV, where that polarisation's ε₁ rises through zero and ε₂, with the free electrons' part, is 1.4.", "For light polarised along a, the ε₂ of the transitions between bands is already over 1 at 0.3 eV, the lowest energy that is looked at, so no onset is given. A clear window, in which it stays under 1 just above the plasmon, is looked for only where the plasmon lies under 5 eV.", "At 633 nm, by axis, ε is −22 + 13i along a, −6.4 + 10i along b and −7.7 + 23i along c. Depending on the polarisation, it reflects 82% along a, 59% along b and 63% along c, a contrast of 23 points.", "The absorption of a small sphere of it in water has no strong, clear peak between 0.5 and 5 eV, but rises to 163 μm² per μm³ by 5 eV. The sphere's plasmon needs ε₁ near −3.5 and a small ε₂."]}, "run_times": {"this_property": ["r²SCAN single point with independent-particle optics (7 atoms, 480 k-points, 240-point k-mesh for the optics, 98 bands, k·p interpolation between the k-points): 82 s on 4 vCPUs (Intel Xeon)."]}}